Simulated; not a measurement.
{"material": "amorphous Si₇₁Mg₂₀Al₉ oxide", "family": "silicate, aluminate and oxynitride glasses", "design": {"Al": 9, "Mg": 20, "Sr": 0, "La": 0, "Y": 0, "Sc": 0, "Ta": 0, "Ti": 0, "nitrogen": 0}, "nominal_atomic_percent": {"Si": 25.77, "Mg": 7.26, "Al": 3.27, "O": 63.7}, "method": "A learned potential (a NEP fitted to r²SCAN) cooled 16 melts of about 400 atoms from 3990 K at 7 K/ps in LAMMPS. Anions were kept from pairing in the melts, and any percentage of N in the name is of the anions. The densities and neighbours are the potential's, at 300 K, over the 16 that stayed amorphous. The mean coordination counts the anions around a cation, which lie within 2.4 Å of Al, 2.7 Å of Mg and 2.1 Å of Si. The neighbours are counted in the same way. The rest are means over small cells, which the potential quenched faster. r²SCAN in the DFT code relaxed the atoms without spin, in a cell whose volume the potential had set, and HSE06 was run on the result. A gap lies between a cell's highest filled and lowest empty levels at Γ, so tail and defect states count. The formation energy is from the elements' crystals and O₂ and N₂ molecules, with no correction. The quench is many orders of magnitude faster than any real melt's, and the glass has no hydrogen or pores, so a deposited film may be denser or lighter. This composition may crystallise or unmix when it is really melted.", "check_against_measurements": {"summary": "This method's density was compared with 56 measurements on bulk silicate, aluminate and oxynitride glasses, of which 23 were new after the potential's last refit. It was 4% low on average and 11% low at worst, in the only glass with Ta, and a change between two glasses was off by 3.7% (root mean square). Only one glass had Ti, and every one with nitrogen also had Mg, Sr, Sc, Y or La. The number density is the same quantity over the known mean mass, so it has the same errors. No deposited film was compared, and nor was any gap, formation energy or coordination number.", "properties": {"density": {"bar": "met", "least_change_taken_as_resolved": "8%"}, "number density": {"bar": "met", "least_change_taken_as_resolved": "8%"}}}, "density_g_per_cm3": {"mean": 2.363, "standard_error": 0.013}, "atoms_per_nm3": {"mean": 70.878, "standard_error": 0.393}, "mean_coordination": {"mean": 4.143, "standard_error": 0.007}, "formation_energy_ev_per_atom": {"mean": -2.922, "standard_error": 0.006}, "r2scan_gap_ev": {"mean": 4.432, "standard_error": 0.077}, "hse06_gap_ev": {"mean": 5.538, "standard_error": 0.078}, "each_glass_density_g_per_cm3": [2.318, 2.308, 2.367, 2.334, 2.318, 2.251, 2.404, 2.393, 2.415, 2.327, 2.403, 2.441, 2.376, 2.435, 2.38, 2.336], "neighbours": {"Al": {"O": {"number": 4.086, "distance_angstrom": 1.774}}, "Mg": {"O": {"number": 4.675, "distance_angstrom": 2.095}}, "Si": {"O": {"number": 4.001, "distance_angstrom": 1.627}}}, "small_cells": {"asked": 6, "relaxed": 6, "with_hse06": 6, "whose_relaxation_ended_early": 0, "with_crystalline_order": 0}, "run_times": ["a learned potential's quench at 7 K/ps in LAMMPS, 4 melts to a run, 4 runs (397 to 402 atoms): 4,212 to 4,340 s each on 4 vCPUs (AMD EPYC).", "a learned potential's quench of 6 small cells in LAMMPS (80 atoms): 254 s on 4 vCPUs (AMD EPYC).", "r²SCAN relaxation, 6 runs (80 to 82 atoms): 24 to 145 s each on 16 vCPUs (Intel Xeon).", "r²SCAN single point, 6 runs (80 to 82 atoms): 8 to 21 s each on 16 vCPUs (Intel Xeon).", "HSE06 single point, 6 runs (80 to 82 atoms): 18 to 48 s each on 16 vCPUs (Intel Xeon)."]}